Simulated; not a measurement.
{"title": "A matched pair for the selective deposition of SiO₂: SiH(NMe₂)₃, with aniline as the inhibitor, on Ru(0001) and on SiO₂", "precursor": "SiH(NMe₂)₃ [tris(dimethylamino)silane]", "inhibitor": "aniline", "co-reactant": "H₂O [water]", "series": ["Selective deposition: SiH(NMe₂)₃ [tris(dimethylamino)silane], after aniline, on two surfaces. The first is each member in turn, and the second is amorphous SiO₂ with 4.1 OH per nm²", "Selective deposition: each precursor, after aniline, on two surfaces. The first is bare Ru(0001), and the second is amorphous SiO₂ with 4.1 OH per nm²"], "method": "Plane-wave PAW DFT, on periodic slabs. Learned potentials quenched any glass and proposed the poses and paths, and r²SCAN+rVV10 refined the lowest, so it gives the structures, bond lengths and charges. The other functionals' energies are single points on those structures, with hybrids only where the slab has a gap. A lower pose or path may exist, and only a few sorts of first reaction were searched. On a layer those were up to three sorts at what is left of the surface, and one attack on the inhibitor.", "known_errors": "Such calculations failed our test of whether they predict a measured selectivity. A kinetic rule, which we fixed beforehand, turned their energies into a call of growth on one surface, on the other, or with no selectivity. It was right for 22 of 50 published cases (44%), where always saying “no selectivity” is right for 25. Of the 25 selective cases it got 6 and had 3 backwards, and it called 9 of the other 25 selective. Where all the functionals agreed it was right for 19 of 38. On 24 further cases it got 11, as does that same guess. This tests the slabs, the energies and that rule together, and says nothing of any one energy's accuracy. The simpler comparisons of rates that are given here weren't tested themselves, and neither they nor the methods' agreement should be read as a forecast of whether or where a film grows. Each surface is one small, ideal patch, which is taken to stay as it is. A rate is that of the most reactive site that was found, however scarce, so a face with few such sites can seem as reactive as one with many. Steps, grain boundaries, dirt, later reactions, the precursor's decomposition in the gas and the growth of nuclei are left out, so a ratio of first steps' rates isn't a film's selectivity. This method's transition states missed our check against measurements: r²SCAN+rVV10 put 18 of 19, mostly of small molecules on silicon and metals, lower against the gas than experiments do, and was off by 0.38 eV on average (76% of their mean size, or 3.7 decades in a rate at 250 °C), and rev-vdW-DF2 by 0.30 eV (59%). A second check judged r²SCAN+rVV10's mean errors by pass marks that we fixed beforehand. Its measurements are mostly of small molecules, and its desorptions mostly of weakly bound ones, near 200 K. The 55 free-energy barriers to desorption from metals were 22% off, mostly too high, which passes, but is no better than guessing one value for all (rev-vdW-DF2 was 30% off, mostly too low, and misses). Without Au and Ag r²SCAN+rVV10's error is 32%, which would miss. The 31 on bare oxides and graphite were 18% off, which passes (rev-vdW-DF2 was 29% off, and misses). The 20 prefactors of desorption were 1.5 decades off, mostly too high, which only just passes, but is no better than guessing one value for all. The 16 free-energy barriers to a first reaction on metals were 26% off, mostly too low, which misses (rev-vdW-DF2 was 26% off, mostly too low, and misses). The 14 free-energy barriers to a layer's decomposition on metals were 51% off, mostly too high, which misses, and is no better than guessing one value for all (rev-vdW-DF2 was 50% off, and misses). The worst was four times too high, in a perfect layer that left its fragments no free site, and 3 more layers gave no value. The 10 chances that a precursor reacts at a collision were 4.2 decades off, too high in 8, which misses, and is no better than guessing one value for all (rev-vdW-DF2 was 4.0 decades off, too high in 8, and misses). About half of those references are our estimates from the dose that saturates a face, whereas the calculation is for its best site. The 12 chances that H₂ or CH₄ reacts at a collision with a metal were 1.6 decades off, too high in 12, which passes (rev-vdW-DF2 was 1.0 decades off, too high in 10, and passes). The 43 full layers' densities were 27% off, which misses. On metals the outcome was right for 42 of 43 molecules that react on heating, and 18 of 27 that leave whole, which misses. Another 5 of its slowest cases hadn't ended. No rate was checked for a precursor of Mo, Ru or Hf, on a native oxide, or for any precursor on a layer. The SiO₂ slab isn't in its lowest form. The values here count from the slab as it was prepared, unless they say otherwise.", "definitions": "Energies are electronic ones, in eV, with no zero-point term. A binding energy, a top and a reaction energy count from the surface and the molecule apart, and are negative where they lie lower. A reaction's top is its highest saddle, or what stands in for one, and its products may lie higher still. Its barrier is that top above the whole molecule's bound state, as it's given. No barrier was searched between that state and the gas or a path's start, so the desorption barrier is taken as the binding's size. A reaction's values are those of the site where its path was followed, and its product may lie lower at another. A table of the fastest reaction's rates takes each method's own fastest at each temperature. But on a layer each reaction's way in from the gas was followed too, and gives the top where it's the harder step. A layer's loss counts from the intact layer, with any co-reactant apart. It's that of one of the better-held molecules, so a weaker one may go sooner, and the last ones later. A method that has no value for it is given r²SCAN+rVV10's in the fates. Those and the uptakes are a freshly dosed layer's, before any co-reactant. A star marks what is bound to the surface, and ·H a molecule or ligand that has taken up a hydrogen.", "rates": {"about": "Rates are by transition-state theory, from each named method's energies on r²SCAN+rVV10's structures, with a value for each temperature. The spread is the range of the methods' logarithms. rev-vdW-DF2 and optB88-vdW are close kin, so their agreement shows little. Gases are ideal, with their translation, rigid rotation, symmetry number and spin. Calculated vibrations are r²SCAN+rVV10's harmonic ones, of the whole molecule and of the surface's light atoms that it engages. A small imaginary one counts as real, and any under 50 cm⁻¹ is raised to that. Estimated vibrations come from a rule of ours, which turns a gas's rigid motions into soft vibrations and is fitted to calculated ones, so their prefactors are only typical ones. On 919 calculated states, most of them outside that fit, it misses the free energy's thermal part by 12% on average (about 13-fold in a rate at 280 °C), and by far more with bulky ligands, so it's shifted to match a like calculated state where there is one. For a bulky precursor that is bonded or reacting on an insulator's layer, that shift instead comes from fits of ours to how tightly its structure is held, made on about 4,000 calculated states. With each face left out in turn, they miss those states' thermal part by 5% on average (about threefold in a rate at 250 °C). They're less sure in the most crowded states, and at a top that is no saddle. On a conductor's layer the same fits are used, and are less sure, since they were made on insulators. They're corrected there by half of their mean miss on the clean face, for that precursor or else for others. Every site is taken to cover 0.2 nm², to match the calculated one, to ignore its neighbours and to trap each molecule that strikes it while it's empty. Desorption follows from that by detailed balance. “At once” marks a constant over kT/h, about 10¹³ s⁻¹, where this theory fails and no spread is given. A reaction's rate is how fast an unreacted site is converted for good, if that were its only reaction. A product can fall back until its by-product leaves, or until a further step uses it up, which is assumed to take a second. Only the time that a site spends unreacted is counted, so a rate can exceed that step's. A reaction with no barrier, whose product lies below the bound molecule, is taken straight from the gas, with no wait as that molecule, so its rate is an upper limit. A layer's group that leaves as a molecule counts as lost only once it's in the gas. An H atom that splits off an arriving molecule on a metal is assumed not to return. The rate includes the wait for a molecule, so it can't exceed the collisions, and methods that all reach that limit may still differ on the barrier. Tunnelling, other conformers and a weakly bound molecule's free gliding are left out, so the spread isn't the whole error. These are single steps on an ideal face, and not rates of growth.", "celsius": [150, 250, 350], "pressures_Pa": {"precursor": 10, "inhibitor": 100, "co-reactant": 100}}, "surfaces": {"Ru(0001)": {"is": "bare Ru(0001)", "work_function_eV": {"r²SCAN+rVV10": 5.15}}, "SiO₂": {"is": "amorphous SiO₂ with 4.1 OH per nm²", "note": "This is one patch of 1.5 nm² of one glass, whose sites differ from each other and from other patches'. It has strained small rings, and hollows about 5 Å deep.", "slab's_band_edges_from_the_vacuum_eV": {"r²SCAN+rVV10": {"highest_filled": -8.15, "lowest_empty": -1.93}, "HSE06-D3(BJ)": {"highest_filled": -9.09, "lowest_empty": -1.75}}}}, "precursor_on_the_clean_surfaces": {"Ru(0001)": {"cell": "1.01 nm², 64 atoms before the gas, 3×3 k-points and 510 eV", "whole_molecule": {"held_by": "3 bonds between its N and the face's Ru", "shortest_distances_Å": {"its N to the face's Ru": 2.23}, "its_most_stretched_bond": "Si–N, by 5%", "bader_charge_of_the_bound_molecule_e": -0.01, "binding_energy_eV": {"r²SCAN+rVV10": -2.13, "rev-vdW-DF2": -1.63, "optB88-vdW": -1.58, "spread": "0.55 eV (26%)"}, "vibrations": "calculated", "desorption": {"log10_prefactor_per_second_at_250_C": 21.6, "log10_rate_constant_per_second": {"r²SCAN+rVV10": [-3.0, 1.7, 4.9], "rev-vdW-DF2": [3.0, 6.6, 9.0], "optB88-vdW": [3.5, 7.0, 9.3], "spread": [6.5, 5.3, 4.4]}}}, "fastest_reaction_by_r²SCAN+rVV10_at_250_C": {"equation": "SiH(NMe₂)₃ → Si(NMe₂)₃* + H*", "doubts": ["Some of these results are doubtful; see the notes after them."], "sort": "scission of its Si–H bond", "bader_charge_of_the_gas's_atoms_at_its_end_e": -0.11, "reaction_energy_eV": {"r²SCAN+rVV10": -3.76, "rev-vdW-DF2": -3.2, "optB88-vdW": -3.07, "spread": "0.69 eV (18%)"}, "vibrations": "calculated", "notes_on_the_results": {"doubts": ["No barrier was found on the path to its product, so its rate is an upper limit."]}}}, "SiO₂": {"cell": "1.45 nm², 101 atoms before the gas, 1×1 k-points and 540 eV", "whole_molecule": {"held_by": "2 hydrogen bonds between its N and the face's H", "shortest_distances_Å": {"its N to the face's H": 1.69}, "bader_charge_of_the_bound_molecule_e": 0.16, "binding_energy_eV": {"r²SCAN+rVV10": -1.26, "rev-vdW-DF2": -1.2, "optB88-vdW": -1.51, "HSE06-D3(BJ)": -1.34, "ωB97M-V": -1.24, "spread": "0.31 eV (25%)"}, "vibrations": "calculated", "desorption": {"log10_prefactor_per_second_at_250_C": 19.8, "log10_rate_constant_per_second": {"r²SCAN+rVV10": [6.1, 8.7, 10.5], "rev-vdW-DF2": [6.8, 9.3, 11.0], "optB88-vdW": [3.2, 6.4, 8.5], "HSE06-D3(BJ)": [5.2, 8.0, 9.9], "ωB97M-V": [6.4, 9.0, 10.7], "spread": [3.6, 2.9, 2.5]}}}, "fastest_reaction_by_r²SCAN+rVV10_at_250_C": {"equation": "O–H* + SiH(NMe₂)₃ → O–SiH(NMe₂)₂* + HNMe₂", "sort": "exchange of its NMe₂ with the face's O–H", "lengths_at_its_top_Å": {"O–H, parting": 1.69, "H–N, forming": 1.01, "Si–O, forming": 1.83}, "desorption_barrier_of_the_by_product_eV": {"r²SCAN+rVV10": 0.26, "rev-vdW-DF2": 0.21, "optB88-vdW": 0.32, "HSE06-D3(BJ)": 0.24, "ωB97M-V": 0.27, "spread": "0.11 eV (42%)"}, "vibrations": "calculated", "log10_prefactor_per_second_at_250_C": 12.4}, "other_reactions": [{"equation": "O–H* + SiH(NMe₂)₃ → O–Si(NMe₂)₃* + H₂", "r²SCAN+rVV10": {"the_same_with_the_product_settled_to_a_lower_form_which_the_rates_do_not_use_eV": -1.94}}]}}, "inhibitor_on_the_clean_surfaces": {"Ru(0001)": {"cell": "1.01 nm², 64 atoms before the gas, 3×3 k-points and 510 eV", "whole_molecule": {"held_by": "3 bonds between its C and the face's Ru and 1 bond between its N and the face's Ru", "shortest_distances_Å": {"its C to the face's Ru": 2.15, "its N to the face's Ru": 2.21}, "its_most_stretched_bond": "C–C, by 4%", "bader_charge_of_the_bound_molecule_e": -0.29, "binding_energy_eV": {"r²SCAN+rVV10": -3.48, "rev-vdW-DF2": -3.03, "optB88-vdW": -2.75, "spread": "0.73 eV (21%)"}, "vibrations": "calculated", "desorption": {"log10_prefactor_per_second_at_250_C": 19.0, "log10_rate_constant_per_second": {"r²SCAN+rVV10": [-22.2, -14.3, -8.9], "rev-vdW-DF2": [-16.8, -10.0, -5.3], "optB88-vdW": [-13.5, -7.2, -3.0], "spread": [8.7, 7.1, 5.9]}}}, "fastest_reaction_by_r²SCAN+rVV10_at_250_C": {"equation": "aniline → NHPh* + H*, by N–H scission", "doubts": ["Some of these results are doubtful; see the notes after them."], "sort": "scission of its N–H bond", "lengths_at_its_top_Å": {"N–H, parting": 1.45}, "bader_charge_of_the_gas's_atoms_at_its_end_e": -1.01, "reaction_energy_eV": {"r²SCAN+rVV10": -3.47, "rev-vdW-DF2": -3.03, "optB88-vdW": -2.73, "spread": "0.74 eV (21%)"}, "vibrations": "calculated and estimated", "log10_prefactor_per_second_at_250_C": 13.3, "notes_on_the_results": {"doubts": ["By r²SCAN+rVV10 at 250 °C its H could return within a second, so its rate holds only if that H is carried off.", "Its reaction energy is that of a lower form of the product, to which no way was calculated."]}}, "other_reactions": [{"equation": "aniline → C₆H₆N* + H*, by C–H scission", "r²SCAN+rVV10": {"reaction_energy_eV": -3.14}}]}, "SiO₂": {"cell": "1.45 nm², 101 atoms before the gas, 1×1 k-points and 540 eV", "whole_molecule": {"held_by": "1 hydrogen bond between its N and the face's H", "shortest_distances_Å": {"its N to the face's H": 1.73}, "bader_charge_of_the_bound_molecule_e": 0.11, "binding_energy_eV": {"r²SCAN+rVV10": -1.13, "rev-vdW-DF2": -1.03, "optB88-vdW": -1.3, "HSE06-D3(BJ)": -1.16, "ωB97M-V": -1.17, "spread": "0.27 eV (24%)"}, "vibrations": "calculated", "desorption": {"log10_prefactor_per_second_at_250_C": 17.4, "log10_rate_constant_per_second": {"r²SCAN+rVV10": [5.1, 7.5, 9.0], "rev-vdW-DF2": [6.3, 8.5, 9.9], "optB88-vdW": [3.1, 5.8, 7.7], "HSE06-D3(BJ)": [4.7, 7.2, 8.8], "ωB97M-V": [4.7, 7.1, 8.7], "spread": [3.2, 2.7, 2.2]}}}, "fastest_reaction_by_r²SCAN+rVV10_at_250_C": {"equation": "OH* + aniline → NHPh* + H₂O", "doubts": ["Some of these results are doubtful; see the notes after them."], "sort": "condensation of its N–H with the face's O–H group", "lengths_at_its_top_Å": {"N–H, parting": 1.34, "O–H, parting": 1.34, "Si–N, forming": 1.85, "H–O, forming": 1.18}, "desorption_barrier_of_the_by_product_eV": {"r²SCAN+rVV10": 0.5, "rev-vdW-DF2": 0.38, "optB88-vdW": 0.46, "HSE06-D3(BJ)": 0.39, "ωB97M-V": 0.47, "spread": "0.12 eV (24%)"}, "vibrations": "calculated", "log10_prefactor_per_second_at_250_C": 11.8, "notes_on_the_results": {"doubts": ["An approximate top stands in for its transition state, so its rate is rough.", "Its top is a saddle that a separate search of ours found, and wasn't converged again here."]}}, "other_reactions": [{"equation": "aniline → NHPh* + H*, by N–H scission, opening one of the face's Si–O bonds", "r²SCAN+rVV10": {"reaction_energy_eV": -0.46}, "notes_on_the_results": {"doubts": ["At 250 °C its product mostly falls back."]}}]}}, "inhibitor_layers": {"Ru(0001)": {"form": "a layer of C₆H₆N from aniline, held by N–Ru and C–Ru bonds (aniline → C₆H₆N* + ½ H₂)", "molecules_in_the_cell": 3, "molecules_per_nm2": 1.9, "height_Å": 2.6, "bonds_to_the_face": {"N–Ru": {"for_each_molecule": 1.0, "mean_Å": 2.14}, "C–Ru": {"for_each_molecule": 4.7, "mean_Å": 2.28}}, "share_of_the_face_hidden_from_above": 0.74, "widest_opening_from_above_Å": 3.6, "widest_opening_with_one_missing_Å": 6.8, "energy_of_adding_the_first_eV": {"r²SCAN+rVV10": -2.85, "rev-vdW-DF2": -2.47, "optB88-vdW": -2.26, "spread": "0.59 eV (21%)"}, "loss_by_H₂O": {"equation": "C₆H₆N* + H₂O → aniline + OH*", "doubts": ["Some of these results are doubtful; see the notes after them."], "note": "In r²SCAN+rVV10 its top is crossed far faster than this, and the rate is set by the escape of what leaves.", "reaction_energy_with_the_by_product_adsorbed_eV": {"rev-vdW-DF2": -0.86, "optB88-vdW": -0.87}, "reaction_energy_with_the_by_product_in_the_gas_eV": {"r²SCAN+rVV10": 2.12, "rev-vdW-DF2": 1.84, "optB88-vdW": 1.59, "spread": "0.53 eV (25%)"}, "the_same_with_the_product_settled_to_a_lower_form_which_the_rates_do_not_use_eV": {"r²SCAN+rVV10": 1.93, "rev-vdW-DF2": 1.71, "optB88-vdW": 1.5, "spread": "0.43 eV (22%)"}, "vibrations": "calculated", "notes_on_the_results": {"doubts": ["The layer is crowded, in that its weakest molecule gains 0.5 eV less than a lone one in r²SCAN+rVV10. Any one molecule's loss can relieve that, so a fast loss may only thin the layer."]}}}, "SiO₂": {"form": "a layer of C₆H₆N from aniline, held by N–Si bonds, in place of some of the face's OH (aniline + OH* → C₆H₆N* + H₂O)", "molecules_in_the_cell": 5, "molecules_per_nm2": 3.4, "height_Å": 3.9, "bonds_to_the_face": {"N–Si": {"mean_Å": 1.7}}, "hydrogen_bonds": {"the face's O–H to its N": {"for_each_molecule": 0.2, "mean_Å": 1.78}, "its N–H to the face's O": {"for_each_molecule": 0.2, "mean_Å": 2.17}}, "share_of_the_face_hidden_from_above": 0.81, "widest_opening_from_above_Å": 3.2, "widest_opening_with_one_missing_Å": 4.3, "energy_of_adding_the_first_eV": {"r²SCAN+rVV10": 0.11, "rev-vdW-DF2": 0.12, "optB88-vdW": -0.07, "HSE06-D3(BJ)": -0.05, "ωB97M-V": 0.0, "spread": "0.19 eV (173%)"}, "notes_on_the_results": {"doubts": ["By r²SCAN+rVV10 this form wouldn't be taken up in 100 s at 100 Pa and then stay for a second, between 100 and 300 °C, so the layer may not form.", "At 200 °C, with the inhibitor at 100 Pa and what it gives off at 0.1 Pa, this layer's free energy is about 0.4 eV a cell above that of a layer of 1 molecule, by r²SCAN+rVV10 and a lone molecule's thermal terms. So it would fill only with more of the inhibitor, or less of that gas."]}}}, "precursor_on_a_full_layer": {"Ru(0001)": {"cell": "1.57 nm², with 139 atoms in the slab and its layer, 2×2 k-points and a cutoff of 510 eV", "whole_molecule": {"held_by": "hydrogen bonding of its N to an inhibitor's H", "shortest_distances_Å": {"its N to an inhibitor's H": 2.31}, "height_of_its_Si_above_the_undisturbed_layer's_highest_heavy_atom_Å": 1.7, "bader_charge_of_the_bound_molecule_e": -0.01, "binding_energy_eV": {"r²SCAN+rVV10": -0.98, "rev-vdW-DF2": -0.79, "optB88-vdW": -1.05, "spread": "0.26 eV (27%)"}, "vibrations": "estimated", "desorption": {"log10_prefactor_per_second_at_250_C": 18.3, "log10_rate_constant_per_second": {"r²SCAN+rVV10": [8.0, 10.0, 11.3], "rev-vdW-DF2": [10.2, 11.8, 12.8], "optB88-vdW": [7.1, 9.3, 10.7], "spread": [3.1, 2.5, 2.1]}}}, "other_reactions": [{"equation": "[C₆H₅N]H* + SiH(NMe₂)₃ → [C₆H₅N]SiH(NMe₂)₂* + HNMe₂, where the inhibitor's group is in square brackets, and the product has changes beyond this equation (1 H parted from the Si)", "doubts": ["Some of these results are doubtful; see the notes after them."], "r²SCAN+rVV10": {"reaction_energy_with_the_by_product_in_the_gas_eV": -1.78}, "notes_on_the_results": {"doubts": ["Other bonds changed too, or an inhibitor was pushed up, and the energies include that."]}}]}, "SiO₂": "It wasn't calculated, since this layer isn't shown to stay at any of these temperatures, by any of the methods."}, "precursor_on_a_layer_with_one_molecule_missing": {"Ru(0001)": {"cell": "1.57 nm², with 126 atoms in the slab and its layer, 2×2 k-points and a cutoff of 510 eV", "not_searched": ["No further reaction was searched, since in the learned potential the precursor reacts freely with the face itself."], "whole_molecule": {"held_by": "bonding of its H to the face's Ru", "shortest_distances_Å": {"its H to the face's Ru": 1.79}, "height_of_its_Si_above_the_undisturbed_layer's_highest_heavy_atom_Å": 1.2, "bader_charge_of_the_bound_molecule_e": 0.07, "binding_energy_eV": {"r²SCAN+rVV10": -1.41, "rev-vdW-DF2": -1.09, "optB88-vdW": -1.29, "spread": "0.32 eV (23%)"}, "vibrations": "estimated", "desorption": {"log10_prefactor_per_second_at_250_C": 18.7, "log10_rate_constant_per_second": {"r²SCAN+rVV10": [2.9, 6.0, 8.0], "rev-vdW-DF2": [6.7, 9.0, 10.6], "optB88-vdW": [4.4, 7.2, 9.0], "spread": [3.8, 3.0, 2.6]}}}, "fastest_reaction_by_r²SCAN+rVV10_at_250_C": {"equation": "SiH(NMe₂)₃ → Si(NMe₂)₃* + H*", "doubts": ["Some of these results are doubtful; see the notes after them."], "sort": "scission of its Si–H bond", "reaction_energy_eV": {"r²SCAN+rVV10": -3.12, "rev-vdW-DF2": -2.62, "optB88-vdW": -2.56, "spread": "0.56 eV (18%)"}, "vibrations": "estimated", "notes_on_the_results": {"doubts": ["No barrier was found on the path to its product, so its rate is an upper limit.", "That nothing hinders its way from the gas is the learned potential's finding alone."]}}, "other_reactions": [{"equation": "SiH(NMe₂)₃ → its products* (Si–H parted)", "doubts": ["Some of these results are doubtful; see the notes after them."], "r²SCAN+rVV10": {"reaction_energy_eV": -3.15}, "notes_on_the_results": {"doubts": ["No barrier was found.", "That nothing hinders its way from the gas is the learned potential's finding alone."]}}]}, "SiO₂": "It wasn't calculated, since this layer isn't shown to stay at any of these temperatures, by any of the methods."}, "comparison": {"about": "These are calculated steps on ideal slabs, and no forecast of whether or where a film grows, even where the methods agree. A rule that we built on such steps called 22 of 50 published cases of selective deposition rightly (44%), where always saying “no selectivity” gets 25. What follows comes from the same states as the rates above. The precursor's uptake is how often an empty site gains it for at least a second. Where the bound molecule stays that long, every collision is assumed to count, less any that a calculated saddle before that state turns back. Otherwise it's the collisions times the chance of its likeliest reaction that leaves its central atom there. It has a range where a product can fall back or carry that atom off, or where the whole molecule, if it ignored its neighbours, would fill most sites but leaves within a second, as the further step that uses that state up takes a second or no time. Where r²SCAN+rVV10 has a by-product leave within that second, its calculated exit is the further step, and gives no range. By our own criterion the inhibitor stays where a lone molecule takes the layer's form within 100 s at 100 Pa, and then can't return to the gas within a second. A form that loses an H to a metal, or an acidic one to a bare metallic nitride's N or a metal's adsorbed O (whose hop to the metal is assumed), stays instead unless it's over 0.2 eV uphill in free energy, with that H adsorbed or gone as H₂ at 0.1 Pa, and always where we lack the H's energy. The layer is then taken to be complete, unless heat removes one of its molecules, or takes one over the top of a scission on a metal (other than a β hydrogen's), within a second, which may only thin it, and the precursor then has no rate. Nor has it where a form that wouldn't last crosses such a top, or loses one of two fragments other than H, sooner than it returns to the gas. Otherwise, where no form stays the surface is taken to be clean, though a few molecules may still break there, and where only another form does, whose layer wasn't calculated, the precursor has no rate. A layer is full by our own cut-off on what a further molecule gains, and a missing molecule's site is as it was before the inhibitor came. Further bonds, cross-links and reactions of a molecule's leftover ligands are left out, and only a few sorts of loss were searched. A form that has given off a by-product is assumed not to return, though on a hydroxylated oxide it might, by taking a neighbouring OH's proton.", "the_inhibitor's_fate": {"Ru(0001)": {"note": "These leave out its decomposition, which has no calculated rate.", "r²SCAN+rVV10": ["stays unless it decomposes", "stays unless it decomposes", "stays unless it decomposes"], "rev-vdW-DF2": ["stays unless it decomposes", "stays unless it decomposes", "stays unless it decomposes"], "optB88-vdW": ["stays unless it decomposes", "stays unless it decomposes", "stays unless it decomposes"]}, "SiO₂": {"r²SCAN+rVV10": ["reacts too slowly to stay", "reacts too slowly to stay", "reacts too slowly to stay"], "rev-vdW-DF2": ["reacts too slowly to stay", "reacts too slowly to stay", "reacts too slowly to stay"], "optB88-vdW": ["reacts too slowly to stay", "reacts too slowly to stay", "reacts too slowly to stay"], "HSE06-D3(BJ)": ["reacts too slowly to stay", "reacts too slowly to stay", "reacts too slowly to stay"], "ωB97M-V": ["reacts too slowly to stay", "reacts too slowly to stay", "reacts too slowly to stay"]}}, "log10_of_the_precursor's_uptake_on_Ru(0001)_over_that_on_SiO₂": {"without the inhibitor": {"r²SCAN+rVV10": [1.7, 2.8, 3.5], "rev-vdW-DF2": [2.9, 3.8, 4.4], "optB88-vdW": [0.2, 1.2, 2.2], "spread": [2.7, 2.6, 2.2]}}, "at_250_C": {"the inhibitor": "By r²SCAN+rVV10, on Ru(0001) the inhibitor stays unless it decomposes, and on SiO₂ it reacts too slowly to stay. On Ru(0001) one more molecule would still lower the free energy, by about 0.2 eV, so a real layer may be denser, and may block better. On Ru(0001) no rate is given for the layer's loss by heat. On SiO₂ the inhibitor would react in about 10^4.9 s, so a longer dose or a slightly lower barrier would leave some of it. On SiO₂ the inhibitor's own barrier is rough, as its top is no saddle.", "without the inhibitor": "By r²SCAN+rVV10, on Ru(0001) the precursor is taken up by reacting (SiH(NMe₂)₃ → Si(NMe₂)₃* + H*), at about 10^4 s⁻¹. On Ru(0001) DFT didn't search for a barrier on the way to that path's start, so the rate may be too high. On SiO₂ the precursor is taken up by reacting (O–H* + SiH(NMe₂)₃ → O–SiH(NMe₂)₂* + HNMe₂), at about 10^1 s⁻¹. Its calculated uptake is at least tenfold faster on Ru(0001) by all 3 methods. It's over 1 s⁻¹ on both by all 3 methods."}}, "run_times": {"about": "Measured hours of all the calculations that this pair draws on, most of which other records share. A card is a GPU.", "programs": ["dft", "dft", "PET-MAD-S 1.6.0", "simple-dftd3 1.7"], "r²SCAN+rVV10": {"core_hours": 1138.66}, "rev-vdW-DF2": {"core_hours": 161.64}, "optB88-vdW": {"core_hours": 147.14}, "HSE06-D3(BJ)": {"core_hours": 2.72, "card_hours": 0.14}, "ωB97M-V": {"core_hours": 6.96, "card_hours": 0.27}, "searches, and other runs": {"core_hours": 390.95, "card_hours": 0.24}}}